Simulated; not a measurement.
{"formula": "TlMnAsI6", "space_group": "P312", "property": "magnetic ground state among collinear orders", "method": {"name": "r²SCAN+U+rVV10 (U = 1.7 eV on Mn)", "program": "dft", "known_error": "On oxides and halides with a U in our tests, it told rightly whether a magnet has a net moment or is an antiferromagnet in 158 of 184, missed measured ordered moments by 0.3 μB on average, and gave an order to 10 of 11 that really have none. Its competing phases and elements may have used any of our builds. Put on one zero, their energies agreed within 0.13 meV per atom in nine of ten, but about one magnetic run in fifty ended in another state."}, "notes": ["The moments are spins alone, and a site's is that within a sphere whose radius is about 0.4 of its atom's shortest bond.", "The values with spin–orbit coupling rest on a further run, with no atom moved and the spins started along c. All the others leave it out.", "In our tests on five chlorides and bromides, the gap in r²SCAN with a U was up to 1.5 eV too narrow.", "With spin–orbit coupling a gap in r²SCAN+U+rVV10 is usually too narrow, so it needn't be nearer the real one than the gap without."], "caution": "Some of these results are doubtful; see the notes after them.", "values": {"magnetic_order": "antiferromagnetic", "kind_of_order_is_decided_in_this_method": true, "net_moment_μB_per_formula_unit": 0.0, "site_moments_μB": {"Mn": [4.61, -4.61]}, "with_spin_orbit": {"sizes_of_spin_moments_μB": {"Mn": 4.6}}, "without_it_on_the_same_k_points": {"sizes_of_spin_moments_μB": {"Mn": 4.6}}, "list_of_orders": [{"order": "the ground state's order (spins opposed in half of the Mn–Mn pairs at 7.41 Å)", "energy_meV_per_magnetic_atom": -1.0}, {"order": "spins opposed in 3/4 of the Mn–Mn pairs at 7.41 Å", "energy_meV_per_magnetic_atom": -1.0}, {"order": "spins opposed in 1/4 of the Mn–Mn pairs at 7.41 Å", "energy_meV_per_magnetic_atom": -0.9}, {"order": "parallel spins", "energy_meV_per_magnetic_atom": 0}]}, "structure": {"cell": {"a": 7.412, "c": 7.409}, "sites": [["Tl", "1a", 0, 0, 0], ["Mn", "1d", "1/3", "2/3", 0.5], ["As", "1f", "2/3", "1/3", 0.5], ["I", "6l", -0.003, 0.366, 0.7255]], "relaxed_in": "r²SCAN+U+rVV10 (U = 1.7 eV on Mn)", "starting_structure": "a calculated one from the Alexandria database"}, "ground_state": {"method": "r²SCAN+U+rVV10", "program": "dft", "energy_above_hull_meV_per_atom": 47}, "notes_on_the_results": {"notes": ["By their coarse meshes of k-points, the list's energies can be several meV off.", "Spins are opposed in half of the Mn–Mn pairs at 7.41 Å and in 2/3 at 10.48 Å. The spins form alternating (100) layers, 6.4 Å apart. With its spins parallel, the net moment is 5.00 μB per formula unit, which counts the spin outside the spheres too. The spins lie 7.4 Å or more apart and hardly couple, so they would be paramagnetic at all but the lowest temperatures.", "This is the lowest state found from four collinear starts. The list's distances and energies, per Mn, are from rougher runs with fewer k-points, on the structure relaxed from parallel spins. With the full k-points, and relaxed only where that promised a gain, this state lies 0.9 meV per Mn below parallel spins. Relaxing this order promised next to no gain, so its structure is the one to which the parallel start relaxed.", "The ground state's band edges weren't searched for again with spin–orbit coupling, so its gap with that may be too wide."]}}